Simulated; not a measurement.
{"formula": "Hg(ClO4)2·6H2O", "space_group": "P-3m1", "property": "electric field gradients and quadrupole couplings", "method": {"name": "r²SCAN+rVV10", "program": "dft", "known_error": "These runs use's own PAW data, which differ from the ground state's."}, "notes": ["The gradients are for atoms at rest. Vzz is the tensor's principal value of largest size. A coupling is the size of eQVzz/h, for the isotope's tabulated quadrupole moment Q (Stone, IAEA, INDC(NDS)-0833, 2021). A site's number counts its element's sites in the structure's order.", "Spin–orbit coupling is left out, which can move the gradients at and beside Hg. In our tests it moved some heavy elements' by next to nothing, and Bi's in Bi₂Se₃ by over half.", "We haven't compared a gradient at Hg with measurement, so the known error doesn't cover it.", "Our tests had no ²H. Where water or a CH₃, NH₃ or NH₄ group turns, a measured coupling is an average, and can be far smaller.", "The remaining notes are on the crystal's structure and ground state.", "In a crystal of molecules, the gap in r²SCAN+rVV10 was typically 35 to 45% narrower than by G₀W₀ in our tests.", "With spin–orbit coupling a gap in r²SCAN+rVV10 is usually too narrow, so it needn't be nearer the real one than the gap without."], "structure": {"cell": {"a": 7.924, "c": 5.12}, "sites": [["Hg", "1a", 0, 0, 0], ["H", "12j", 0.0808, 0.3578, 0.2647], ["Cl", "2d", "1/3", "2/3", 0.8159], ["O", "2d", "1/3", "2/3", 0.0985], ["O", "6i", 0.1371, 0.8629, 0.2749], ["O", "6i", 0.4329, 0.5671, 0.7206]], "relaxed_in": "r²SCAN+rVV10", "starting_structure": "a calculated one from the Materials Project"}, "values": {"sites": {"Hg": {"Vzz_1e21_V_per_m2": -2.67, "asymmetry": 0.0, "Vzz_axis": "along c", "isotope": "201Hg", "quadrupole_coupling_size_MHz": 25.0, "highest_NQR_line_MHz": 12.5}, "H": {"Vzz_1e21_V_per_m2": 3.89, "asymmetry": 0.11, "isotope": "2H", "quadrupole_coupling_size_MHz": 0.269, "highest_NQR_line_MHz": 0.209}, "Cl": {"Vzz_1e21_V_per_m2": -0.196, "asymmetry": 0.0, "isotope": "35Cl", "quadrupole_coupling_size_MHz": 0.387, "highest_NQR_line_MHz": 0.193}, "O1": {"Vzz_1e21_V_per_m2": 19.3, "asymmetry": 0.0, "isotope": "17O", "quadrupole_coupling_size_MHz": 11.9, "highest_NQR_line_MHz": 3.58}, "O2": {"Vzz_1e21_V_per_m2": -14.4, "asymmetry": 0.75, "isotope": "17O", "quadrupole_coupling_size_MHz": 8.94, "highest_NQR_line_MHz": 2.47}, "O3": {"Vzz_1e21_V_per_m2": 19.5, "asymmetry": 0.04, "isotope": "17O", "quadrupole_coupling_size_MHz": 12.1, "highest_NQR_line_MHz": 3.62}}}, "ground_state": {"method": "r²SCAN+rVV10", "program": "dft", "energy_above_hull_meV_per_atom": 79, "magnetic_order": "none"}, "run_times": {"this_property": ["r²SCAN+rVV10 single point with electric field gradients (29 atoms, 180 k-points): 48 s on 4 vCPUs (Intel Xeon)."]}}